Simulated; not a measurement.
{"formula": "RbNaS", "space_group": "P4/nmm", "property": "point defect", "of": {"defect": "Mg on Na's site"}, "method": {"name": "HSE06 supercell at one k-point, with the atoms held where r²SCAN+rVV10 left them after a search in PBEsol, and corrected for its size", "program": "VASP 6.6.1, with our DFT code for the band gap and the permittivities, and pydefect 0.10.1 for the correction"}, "notes": ["Charges from +1 to −1 were calculated, in a supercell of 48 atoms whose images lie 12.0 Å apart. There, at one mean-value k-point, away from Γ, VASP relaxed eleven defect structures with PBEsol, and then, with r²SCAN+rVV10, the best at each charge that the defect held. A relaxation stops, often at its first step in the second functional, once it is predicted to gain under 4 meV more in the first or 8 meV in the second, and that gain is counted. One that runs out of steps may have up to 50 meV left. The size correction (after Kumagai and Oba) uses a static permittivity of 6.9 to 7.6 by axis.", "Only the nearest neighbours are listed, so longer bonds may be left out.", "The remaining notes are on the crystal's structure and ground state.", "The gap in r²SCAN+rVV10 is typically 20 to 30% too narrow, by our tests."], "caution": "Some of these results are doubtful; see the notes after them.", "structure": {"origin_choice": 2, "cell": {"a": 4.664, "c": 7.508}, "sites": [["Rb", "2c", 0.25, 0.25, 0.3509], ["Na", "2a", 0.75, 0.25, 0], ["S", "2c", 0.25, 0.25, 0.7943]], "relaxed_in": "r²SCAN+rVV10", "starting_structure": "a measured one from the Crystallography Open Database"}, "values": {"host_band_gap_eV": 3.46, "stable_charges": [1, 0], "further_charges_may_be_stable": true, "transition_levels": [{"charges": "+1/0", "above_valence_band_eV": 3.39, "below_conduction_band_eV": 0.08, "kind": "shallow donor"}]}, "ground_state": {"method": "r²SCAN+rVV10", "program": "our DFT code", "energy_above_hull_meV_per_atom": 0, "magnetic_order": "none"}, "notes_on_the_results": {"notes": ["VASP then ran HSE06 on two of the defect's structures and on the perfect cell, with the atoms held. Those are the states that were stable in r²SCAN or might become so, and the hybrid hasn't tested any other charge. The valence-band top is the perfect cell's highest level, moved by r²SCAN's step from its k-point to the true top, and the gap of 3.5 eV is HSE06's by our DFT code.", "As the Fermi level rises through the gap, the defect's charge goes from +1 to 0. (+1/0) is shallow: no deeper state of its electron was found, and a hydrogen-like model with a calculated band mass of 0.3 free-electron masses binds it by roughly 0.076 eV. No negative state was found to be stable in the gap.", "Counting from the valence-band top, the study from r²SCAN+rVV10's energies, in the same gap, has (+1/0) shallow, about 0.076 eV from the conduction-band bottom by a hydrogen-like model.", "At a charge of +1, it has 4 S at 2.52 Å and 4 Na at 3.34 Å, where Na had 4 S at 2.80 Å and 4 Na at 3.30 Å.", "In HSE06 some of the charge is in a band at a charge of 0, so that state is left out.", "At a charge of −1 the extra electrons spread widely from each of the search's usual starting structures that settled in PBEsol, whose conduction band lies too low. So four distorted starting structures were relaxed again at a k-point where that band lies 0.87 eV higher. The lowest structure that kept those electrons localised was relaxed in r²SCAN+rVV10 at the usual k-point, but gave no such state there. A DX centre isn't ruled out.", "These further numbers aren't settled. A state at a charge of 0 isn't counted, since some of the charge is in a band. If it is counted, then by HSE06's own states, at +1 and 0, (+1/0) lies 0.08 eV inside the conduction band. The energy of so spread an electron depends on the cell. At its one k-point, the perfect crystal's lowest empty level lies 0.53 eV above the conduction-band bottom, and the electron gains up to 0.10 eV by exchange with itself.", "A shallow level's depth isn't the hybrid's own, since the model takes its mass and permittivity from the study in r²SCAN. HSE06 often makes so wide a gap too narrow, by a few tenths of an eV or, in the widest, by over 2 eV, so levels may lie further from one edge or both than is given, and one just inside the true gap may be missed.", "The remaining notes are on the crystal's structure and ground state.", "Learned potentials relaxed some other structures of this formula and put them higher, and DFT didn't calculate them, so one may still be lower."], "on_the_method": {"known_error": "Twenty donors' levels were 0.13 eV from measured ones on average, but the eight deeper than 0.1 eV were 0.3 off and the worst 1.2."}}, "run_times": {"this_property": ["Our DFT code, r²SCAN single point, 2 runs (6 atoms): 6 s (75 k-points) and 9 s (256 k-points) on 4 vCPUs (AMD EPYC).", "Our DFT code, r²SCAN single point with band energies, 3 runs (6 atoms, 75 k-points): from 4 s (bands at 5 k-points) to 10 s (bands at 63 k-points) on 4 vCPUs (AMD EPYC), summing to 22 s.", "Our DFT code, HSE06 single point (6 atoms, 32 k-points): 8 s on 16 vCPUs (Intel Xeon).", "Our DFT code, r²SCAN single point with band energies (6 atoms, 128 k-points, bands at 4 k-points): 5 s on 4 vCPUs (Intel Xeon).", "Our DFT code, r²SCAN DFPT Γ-point phonons, permittivity and Born charges with their ground state (6 atoms, 75 k-points, further k-points of its own for the field's response): 22 s on 4 vCPUs (Intel Xeon).", "pydefect, finite-size charge corrections, 12 runs: 2 to 4 s each on 4 vCPUs, summing to 33 s.", "Its runs, timed or not, include those on the perfect crystal, and the semilocal search for the defect's structures."]}}